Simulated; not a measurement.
{"formula": "Mg2CuZn2", "space_group": "Cmc2_1", "property": "Bader charges", "method": {"name": "r²SCAN, with Bader's analysis of the density", "program": "our DFT code", "known_error": "In our tests on over 100 crystals, our DFT code's and VASP's mean charges of an element differed by 0.01 e in the median, and by about 0.3 e at most, in perchlorates, where our DFT code's match a calculation with all the electrons."}, "notes": ["Sites are numbered by element in the order of the structure's list, and are given only where an element's atoms differ by 0.05 e or more.", "A Bader charge is not an oxidation state: in a salt it's usually smaller, and in an alloy it also counts how the atoms share the space.", "Our own script averages the atoms' charges, and gives any maximum of the density on a bond between two like atoms of a non-metal or metalloid to those atoms.", "Electrons between the atoms, as in an electride, count as an atom's unless the density has a maximum there."], "structure": {"cell": {"a": 4.262, "b": 14.504, "c": 5.268}, "sites": [["Mg", "4a", 0, 0.0711, 0], ["Mg", "4a", 0, 0.2762, 0.2526], ["Cu", "4a", 0, 0.1212, 0.5136], ["Zn", "4a", 0, 0.3549, 0.7687], ["Zn", "4a", 0, 0.4631, 0.1618]], "relaxed_in": "r²SCAN", "starting_structure": "a calculated one from the Alexandria database"}, "values": {"mean_charges_e": {"Mg": 1.54, "Cu": -1.27, "Zn": -0.9}, "charges_of_unlike_sites_e": {"Zn1": -1.1, "Zn2": -0.7}, "mean_basin_volumes_Å3": {"Mg": 6.6, "Cu": 23.1, "Zn": 22.5}}, "ground_state": {"method": "r²SCAN", "program": "our DFT code", "energy_above_hull_meV_per_atom": 74, "magnetic_order": "none"}, "run_times": {"this_property": ["Our DFT code, r²SCAN single point with Bader charges (10 atoms, 576 k-points): 66 s on 4 vCPUs (AMD EPYC)."]}}